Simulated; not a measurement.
{"property": "how strain changes a point defect's energies", "host": "θ-phase CuAl2", "formula": "CuAl2", "defect": "Li on a site of Al", "symbol": "Li_Al", "method": "Plane-wave PAW DFT, in a supercell of 96 sites with 6×6×6 k-points, Methfessel–Paxton smearing of 0.2 eV and the defect's own symmetry, at 0 K and without vibrations, dispersion or spin–orbit coupling. It started on that site and was rattled and relaxed, and no other site was searched. PBEsol relaxed the atoms to 0.005 eV/Å without strain, and to 0.01 at each strain of the series. r²SCAN and RPBE each moved the atoms again, without strain. Each method has its own lattice and elastic constants, and its cutoff's middle is 390 eV in PBEsol, 450 eV in r²SCAN and 390 eV in RPBE. Each relaxed cell was searched for lower electronic states of that symmetry. A strained one starts from the unstrained structure and magnetic order, so another form may come lower under strain. Dipoles come from the stress less the perfect supercell's, averaged over the defect's own symmetry.", "known_error": "On about 4×4×4 k-points the main method (PBEsol, or RPBE in Fe, Co and Ni) missed 63 measured volumes of solutes and vacancies in elemental metals by just over 25% of their mean size on average, with every clear sign right, which narrowly fails a mark that was set beforehand. It was worst in iron and for both vacancies that were checked, whose contractions came out about twice the measured ones. No compound was checked. The series' departures from straight lines depend on the k-mesh, and are unsure.", "definitions": "Strain and stress are positive in tension. The conventional cell's a lies along x and its b in the plane of x and y, and tensors are listed as xx, yy, zz, yz, xz and xy. The elastic dipole is minus the formation energy's slope in the strain, with the atoms' chemical potentials fixed. The relaxation volume is that energy's slope in the pressure, where 1 Å³ is 6.24 meV/GPa. It's the crystal's change of volume at a fixed number of sites. An atom's listed neighbours are only its nearest, and may leave out bonds that are over about a tenth longer. Under biaxial strain the crystal is a film on the named plane with a free face, and under uniaxial stress a bar along the named direction with free sides, both by linear elasticity.", "notes": ["In this host the slopes under biaxial strain or uniaxial stress may depend on the k-mesh. In three of eight repeats on a finer k-mesh in non-cubic metals, a single defect's slope under biaxial strain or uniaxial stress moved by 12 to 17%, while its volume held."], "host_crystal": {"space_group": "I4/mcm", "a_b_c_Å": {"PBEsol": [5.999, 5.999, 4.818], "r²SCAN": [6.001, 6.001, 4.8], "RPBE": [6.107, 6.107, 4.913]}, "volume_per_atom_Å3": {"PBEsol": 14.45, "r²SCAN": 14.4, "RPBE": 15.27}, "bulk_modulus_GPa": {"PBEsol": 109, "r²SCAN": 114, "RPBE": 94}, "elastic_constants_in_PBEsol_GPa": {"C11": 186, "C12": 78, "C13": 65, "C33": 194, "C44": 33, "C66": 54}}, "structure_in_PBEsol": {"point_group_within_0.04_Å": "mm2", "in_words": "One Li has 4 Cu at 2.61 Å and 3 Al at 2.80 to 2.84 Å, and lies on a site of Al, which in the perfect crystal has 5 neighbours at a mean 2.59 Å.", "nearest_atoms_Å": ["Li 0.00 0.00 0.00", "Cu -0.96 2.10 1.21", "Cu -0.96 2.10 -1.21", "Cu 2.10 -0.96 -1.21", "Cu 2.10 -0.96 1.21", "Al -1.98 -1.98 0.00", "Al 1.10 1.10 2.38", "Al 1.10 1.10 -2.38"]}, "Bader_charges_and_volumes_in_PBEsol": "Li +0.83 e and 3.5 Å³; the perfect host's Al +0.90 e and 11.9 Å³; the perfect host's Cu -1.81 e and 19.5 Å³", "elastic_dipole_eV": {"PBEsol": [0.3, 0.3, -1.9, 0.0, 0.0, -1.0], "r²SCAN": [0.7, 0.7, -1.1, 0.0, 0.0, -1.1], "RPBE": [0.6, 0.6, -1.1, 0.0, 0.0, -0.8]}, "relaxation_volume_Å3": {"PBEsol": -0.7, "r²SCAN": 0.1, "RPBE": 0.0}, "slopes_of_the_formation_energy": {"meV_per_%_of_biaxial_strain": {"(0 0 1)": {"PBEsol": -18, "r²SCAN": -21, "RPBE": -19}}, "meV_per_%_of_strain_under_uniaxial_stress": {"[1 0 0]": {"PBEsol": -6, "r²SCAN": -7, "RPBE": -6}}}, "agreement_of_the_methods": "Each of the defect's volumes and slopes has 3 methods. Of the 1 that aren't close to zero, they agree on every sign, and their range is a median 15% of the largest size.", "series_in_PBEsol": {"hydrostatic_pressure": {"volume_change_%": [-1.5, 0.0, 1.5], "pressure_GPa": [1.69, 0.0, -1.58], "defect": {"change_in_formation_energy_meV": [-9, 0, 5], "mean_distance_from_Li_to_its_4_nearest_Cu_Å": [2.589, 2.606, 2.622]}}, "biaxial_strain_on_(0 0 1)": {"strain_%": [-2.0, -1.0, 0.0, 1.0, 2.0], "stress_GPa": [-4.53, -2.26, 0.0, 2.13, 4.16], "volume_change_per_unit_strain": 1.33, "defect": {"change_in_formation_energy_meV": [14, 12, 0, -24, -62], "mean_distance_from_Li_to_its_4_nearest_Cu_Å": [2.558, 2.584, 2.606, 2.629, 2.654]}}, "uniaxial_stress_along_[1 0 0]": {"strain_%": [-1.0, 0.0, 1.0], "stress_GPa": [-1.43, 0.0, 1.45], "volume_change_per_unit_strain": 0.44, "defect": {"change_in_formation_energy_meV": [3, 0, -9], "mean_distance_from_Li_to_its_4_nearest_Cu_Å": [2.599, 2.606, 2.614]}}}, "run_times": ["PBEsol relaxation, in the DFT code (96 atoms): 32 s on 32 vCPUs (AMD EPYC 9755).", "PBEsol relaxation and search for lower states of the perfect supercell, in the DFT code (96 atoms): 37 s on 32 vCPUs (AMD EPYC).", "PBEsol relaxation and search for lower states, in the DFT code (96 atoms): 427 s on 32 vCPUs (AMD EPYC 9755).", "PBEsol relaxations and searches for lower states under strain of the perfect supercell, in the DFT code, 3 runs (96 atoms): 70 to 139 s each on 32 vCPUs (AMD EPYC).", "PBEsol relaxations and searches for lower states under strain, in the DFT code, 3 runs (96 atoms): 784 to 960 s each on 32 vCPUs (AMD EPYC 9755, Intel Xeon).", "r²SCAN relaxation and search for lower states of the perfect supercell, in the DFT code (96 atoms): 51 s on 32 vCPUs (AMD EPYC).", "r²SCAN relaxation and search for lower states, in the DFT code (96 atoms): 705 s on 32 vCPUs (AMD EPYC 9755).", "RPBE relaxation and search for lower states of the perfect supercell, in the DFT code (96 atoms): 33 s on 32 vCPUs (AMD EPYC).", "RPBE relaxation and search for lower states, in the DFT code (96 atoms): 256 s on 32 vCPUs (AMD EPYC)."]}